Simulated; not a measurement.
{"formula": "BaGeF6", "space_group": "R-3m", "property": "point defect", "of": {"defect": "F vacancy"}, "method": {"name": "r²SCAN supercell at one k-point, searched from several starting structures in PBEsol, corrected for its size, and set against HSE06's band edges", "program": "VASP 6.6.1, with our DFT code for the band edges and the permittivity, and pydefect 0.10.1 for the correction", "known_error": "Seven anion vacancies' levels were 0.6 eV from measured ones on average; formation energies were 0.5 eV off for Schottky and Frenkel pairs, nearly all in halides, and a like calculation of neutral oxygen vacancies was 0.8 eV off."}, "notes": ["Charges from +1 to −1 were calculated, in a supercell of 64 atoms whose images lie 9.7 Å apart. There, at one mean-value k-point, away from Γ, VASP relaxed five defect structures with PBEsol, and then, with r²SCAN, the best at each charge that the defect held. A relaxation stops, often at its first step in the second functional, once it is predicted to gain under 4 meV more in the first or 8 meV in the second, and that gain is counted. One that runs out of steps may have up to 50 meV left. The size correction (after Kumagai and Oba) uses a static permittivity of 7.4 to 7.7 by axis.", "The remaining notes are on the crystal's structure and ground state.", "The gap of a halide in r²SCAN is typically 25 to 35% too narrow, by our tests."], "caution": "Some of these results are doubtful; see the notes after them.", "values": {"host_band_gap_eV": 8.56, "stable_charges": [1, 0, -1], "transition_levels": [{"charges": "+1/0", "above_valence_band_eV": 5.37, "below_conduction_band_eV": 3.2}, {"charges": "0/-1", "above_valence_band_eV": 5.69, "below_conduction_band_eV": 2.88}], "formation_energy_with_fermi_level_at_valence_band_top_eV": {"+1": -3.71, "0": 1.66, "-1": 7.35}, "formation_energy_with_fermi_level_in_mid_gap_eV": 0.57, "growth_for_these_energies": {"favours_the_defect": "most", "chemical_potentials_from_elements_at_0_K_eV": {"F": -3.6}, "in_equilibrium_with": ["elemental Ge", "solid BaF₂ from the Materials Project"]}, "opposite_growth": {"chemical_potentials_from_elements_at_0_K_eV": {"F": -1.09}, "in_equilibrium_with": ["F₂ gas at 1000 K and 1 bar"], "adds_to_formation_energy_eV": 2.51}, "unpaired_electrons": {"+1": 0, "0": 1, "-1": 0}, "capture_of_a_carrier": {"charge_before": 0, "captures": "hole", "zero_phonon_line_eV": 5.37, "relaxation_energy_eV": 2.62, "mean_phonon_energy_meV": 47, "huang_rhys_factor": 55.6, "classical_barrier_to_nonradiative_capture_eV": 0.72, "emission_peak_if_radiative_eV": 2.74, "emission_width_at_300_K_eV": 0.98}}, "structure": {"cell": {"a": 7.341, "c": 7.107}, "sites": [["Ba", "3a", 0, 0, 0], ["Ge", "3b", 0, 0, 0.5], ["F", "18h", 0.1137, 0.8863, 0.6515]], "relaxed_in": "r²SCAN", "starting_structure": "a measured one from the Crystallography Open Database"}, "ground_state": {"method": "r²SCAN", "program": "our DFT code", "energy_above_hull_meV_per_atom": 0, "magnetic_order": "none"}, "notes_on_the_results": {"notes": ["Aligned by the mean electrostatic potential, HSE06's valence-band top lies 1.14 eV below r²SCAN's, and its conduction-band bottom 0.42 eV above r²SCAN's, whose gap is 7.00 eV with the supercell's settings. Unless it is said below, a deep level stays put while those edges move, so its depth changes by that edge's shift.", "At a charge of +1, its nearest Ge (at first 1.80 Å away) moves about 0.2 Å outwards. At a charge of 0, with one unpaired electron and 50% of the atoms' spin on one Ge, its nearest Ge (at first 1.80 Å away) moves about 0.1 Å inwards. At a charge of −1, its nearest Ge (at first 1.80 Å away) moves about 0.3 Å inwards.", "At a charge of 0 the defect can capture a hole from the valence-band top, which frees 5.37 eV. The atoms then move, by 4.4 amu^½ Å in mass-weighted distance, and give 2.62 eV to phonons, so the emission peaks at 2.74 eV. Of that relaxation, 0.64 eV is the correction for the cell's size, mostly for the ions' polarisation beyond it. The motion and its forces are only those within the cell. By the forces that set off that motion, the phonons' mean energy is 47 meV, and so the Huang–Rhys factor is 56. That makes the band 0.83 eV wide at half its height in the cold, and 0.98 eV at 300 K. The two states' parabolas cross 0.72 eV up, which is the classical barrier to capture without light. Any error in HSE06's gap passes into these energies. Stiff modes rule the phonons' mean energy, so the Huang–Rhys factor is a lower bound. The hole is taken from its band's edge, though by this method it first traps itself in this crystal, by 1.33 eV, which would lower the zero-phonon line by as much. In our tests in GaN, this method's emission peaks were 0.15 to 0.9 eV too low.", "F₂ is taken as no richer than at 1000 K and 1 bar, and all else is at 0 K. With the Fermi level less than 3.71 eV above the valence-band top, or less than 1.22 eV below the conduction-band bottom, its energy is below zero, so it would form until it had pushed the Fermi level back.", "HSE06 often makes so wide a gap too narrow, by a few tenths of an eV or, in the widest, by over 2 eV, so levels may lie further from one edge or both than is given, and one just inside the true gap may be missed. The edges' error also passes into the formation energies of charged states, and of those with a shallow or localised carrier."]}, "run_times": {"this_property": ["Our DFT code, r²SCAN single point (8 atoms, 100 k-points): 8 s on 4 vCPUs (AMD EPYC).", "Our DFT code, HSE06 single point (8 atoms, 54 k-points): 12 s on 16 vCPUs (AMD EPYC).", "Our DFT code, r²SCAN single point with band energies (8 atoms, 160 k-points, bands at 4 k-points): 9 s on 4 vCPUs (AMD EPYC).", "Our DFT code, r²SCAN DFPT Γ-point phonons, permittivity and Born charges with their ground state (8 atoms, 100 k-points, further k-points of its own for the field's response): 12 s on 16 vCPUs (AMD EPYC).", "pydefect, finite-size charge corrections, 6 runs: 2 to 3 s each on 4 vCPUs, summing to 14 s.", "Its runs, timed or not, include those on the perfect crystal, and any on an element, but not those behind its hull of competing phases."]}}